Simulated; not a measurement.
{"formula": "Rb3Tl2Cl3F2", "space_group": "I4/mmm", "property": "relaxed structure and formation energy", "method": {"name": "r²SCAN+rVV10", "program": "our DFT code", "known_error": "On layered crystals in our tests, it missed measured formation enthalpies by 0.08 eV per atom and volumes by 1.9% on average. Its competing phases and elements may have used any of our builds. Put on one zero, their energies agreed within 0.13 meV per atom in nine of ten, but about one magnetic run in fifty ended in another state."}, "notes": ["A learned potential took the relaxation's first steps, and DFT finished it. No distortion of lower symmetry was looked for, except any that an order of spins or orbitals brings, so the crystal may be unstable against one.", "The values with spin–orbit coupling rest on a further run, with no atom moved. All the others leave it out. In our tests on six compounds, our DFT code and VASP differed by 0.01 eV per atom on average in the coupling's effect on the formation energy.", "The hull is built from a list of measured and predicted phases of these elements, in the same method. Most of those were relaxed by a learned potential and then loosely by DFT, which in a few left the potential's cell as it was.", "Without spin–orbit coupling, which lowers free atoms of Tl, Pb, Bi and Po, the cohesive energy is too high.", "A label such as Rb1 counts that element's sites, in the structure's order.", "The formation energy is relative to bcc Rb, hcp Tl, Cl₂ molecules and F₂ molecules.", "Our list of phases has no other structure of this formula, so none was compared.", "Without spin–orbit coupling, the gap in r²SCAN+rVV10 of a halide of Tl or Pb is typically about 10% too narrow.", "With spin–orbit coupling a gap in r²SCAN+rVV10 is usually too narrow, so it needn't be nearer the real one than the gap without."], "structure": {"cell": {"a": 4.526, "c": 32.451}, "sites": [["Rb", "2a", 0, 0, 0], ["Rb", "4e", 0, 0, 0.398], ["Tl", "4e", 0, 0, 0.2121], ["Cl", "2b", 0, 0, 0.5], ["Cl", "4e", 0, 0, 0.0998], ["F", "4d", 0, 0.5, 0.25]], "relaxed_in": "r²SCAN+rVV10", "before_relaxation": {"source": "a calculated one from the Alexandria database", "space_group": "I4/mmm", "cell": {"a": 4.642, "c": 33.973}, "sites": [["Rb", "2a", 0, 0, 0], ["Rb", "4e", 0, 0, 0.4016], ["Tl", "4e", 0, 0, 0.2138], ["Cl", "2b", 0, 0, 0.5], ["Cl", "4e", 0, 0, 0.0983], ["F", "4d", 0, 0.5, 0.25]]}}, "values": {"formation_energy_eV_per_atom": -2.043, "energy_above_hull_meV_per_atom": 82, "cohesive_energy_eV_per_atom": 3.33, "band_gap_eV": 4.17, "gap_is_direct": false, "least_direct_gap_eV": 4.37, "density_g_per_cm3": 4.04, "volume_Å3_per_atom": 33.24, "magnetic_order": "none", "formation_energy_with_spin_orbit_eV_per_atom": -2.007, "band_gap_with_spin_orbit_eV": 4.06, "least_direct_gap_with_spin_orbit_eV": 4.21, "dimensions_of_bonding": 2, "is_polar": false, "nearest_neighbours_Å": {"Tl–F": 2.58, "Rb–Cl": 3.2}, "neighbours": {"Rb1": "6 Cl (4 at 3.20 and 2 at 3.24 Å) [RbCl₆ octahedron]", "Rb2": "5 Cl (4 at 3.20 and 1 at 3.31 Å) [RbCl₅ square pyramid]", "Tl": "4 F at 2.58 Å [TlF₄, all to one side, with angles of 77 and 123°]", "Cl1": "6 Rb (4 at 3.20 and 2 at 3.31 Å)", "Cl2": "5 Rb (4 at 3.20 and 1 at 3.24 Å)", "F": "4 Tl at 2.58 Å"}, "lowest_mixture_of_other_formulas": [{"formula": "RbCl", "space_group": "Pm-3m", "share_of_atoms": 0.6, "formation_energy_eV_per_atom": -2.282, "structure_is_from": "the Materials Project"}, {"formula": "TlF", "space_group": "Pbcm", "share_of_atoms": 0.4, "formation_energy_eV_per_atom": -1.889, "structure_is_from": "the Materials Project"}], "energy_above_that_mixture_meV_per_atom": 82}, "notes_on_the_results": {"notes": ["Through its 4 F, Tl shares edges with 4 Tl, and corners with 4 Tl (Tl–F–Tl 123°). That count leaves out Rb and Cl.", "The strongest bonds, judged by their lengths, form layers, and the shortest contact between those is Tl–Cl at 3.64 Å.", "The RbCl in the mixture lies 5 meV per atom below its usual form, which is in space group Fm-3m (COD 9009736).", "No moments survive from a start with parallel spins.", "The band gap is indirect, from the zone-boundary point k = (0.5, 0.5, 0) to a point near k = (0.48, 0, 0.96). The least direct gap lies at Γ. Here k is in the reciprocal axes of the conventional cell."]}, "run_times": {"relaxation_and_ground_state": ["The learned potential PET-MAD, first guess at the structure, which DFT may not use (10 atoms): 11 s on 4 vCPUs (AMD EPYC).", "Our DFT code, r²SCAN+rVV10 single point, 2 runs (10 atoms, 25 k-points): 6 s and 14 s (spin-polarised) on 4 vCPUs (Intel Xeon).", "Our DFT code, r²SCAN+rVV10 relaxation (10 atoms, 25 k-points, 7 steps): 19 s on 4 vCPUs (Intel Xeon).", "Our DFT code, r²SCAN+rVV10 relaxation (10 atoms, 128 k-points, 2 steps): 7 s on 16 vCPUs (Intel Xeon).", "Our DFT code, r²SCAN+rVV10 single point with band energies (10 atoms, 25 k-points, bands at 50 k-points): 11 s on 16 vCPUs (Intel Xeon).", "Our DFT code, r²SCAN+rVV10 single point with band energies, 2 runs (10 atoms, 25 k-points): 15 s (bands at 11 k-points) and 16 s (bands at 42 k-points) on 4 vCPUs (Intel Xeon).", "Our DFT code, r²SCAN+rVV10+SOC single point with band energies, 2 runs (10 atoms, 25 k-points): 9 s (with a search for the band edges over many further k-points) and 11 s (bands at 9 k-points) on 16 vCPUs (Intel Xeon).", "Together these used 16 vCPU-minutes."]}}